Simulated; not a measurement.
{"formula": "KNaAl2Br8", "space_group": "R-3", "property": "Bader charges", "method": {"name": "r²SCAN+rVV10, with Bader's analysis of the density", "program": "our DFT code", "known_error": "In our tests on over 100 crystals, our DFT code's and VASP's mean charges of an element differed by 0.01 e in the median, and by about 0.3 e at most, in perchlorates, where our DFT code's match a calculation with all the electrons."}, "notes": ["A Bader charge is not an oxidation state: in a salt it's usually smaller, and in an alloy it also counts how the atoms share the space.", "Our own script averages the atoms' charges, and gives any maximum of the density on a bond between two like atoms of a non-metal or metalloid to those atoms.", "The remaining notes are on the crystal's structure and ground state.", "The gap of a halide in r²SCAN+rVV10 is typically 25 to 35% too narrow, by our tests."], "values": {"mean_charges_e": {"K": 0.9, "Na": 0.88, "Al": 2.36, "Br": -0.81}, "mean_basin_volumes_Å3": {"K": 25.3, "Na": 9.8, "Al": 5.3, "Br": 40.9}}, "structure": {"cell": {"a": 6.728, "c": 28.563}, "sites": [["K", "3a", 0, 0, 0], ["Na", "3b", 0, 0, 0.5], ["Al", "6c", 0, 0, 0.2527], ["Br", "6c", 0, 0, 0.3332], ["Br", "18f", -0.0051, 0.3538, 0.4393]], "relaxed_in": "r²SCAN+rVV10", "starting_structure": "a calculated one from the Alexandria database"}, "ground_state": {"method": "r²SCAN+rVV10", "program": "our DFT code", "energy_above_hull_meV_per_atom": 8, "magnetic_order": "none"}, "run_times": {"this_property": ["Our DFT code, r²SCAN+rVV10 single point with Bader charges (12 atoms, 108 k-points): 51 s on 4 vCPUs (Intel Xeon)."]}}